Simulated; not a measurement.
{"formula": "C13H12N2O2", "space_group": "Cc", "property": "band gap", "method": {"name": "HSE06, without phonons or spin–orbit coupling, but for the values that name the coupling", "program": "dft", "known_error": ""}, "notes": ["Coordinates of k are in the reciprocal axes of the conventional cell."], "structure": {"cell": {"a": 11.477, "b": 8.603, "c": 11.386, "beta": 102.93}, "sites": [["C", "4a", 0, 0.0105, 0], ["C", "4a", 0.0127, 0.2919, 0.4187], ["C", "4a", 0.0843, 0.0958, 0.5563], ["C", "4a", 0.1296, 0.4708, 0.9498], ["C", "4a", 0.2192, 0.1071, 0.3121], ["C", "4a", 0.228, 0.2153, 0.2238], ["C", "4a", 0.317, 0.018, 0.3667], ["C", "4a", 0.3358, 0.2314, 0.1882], ["C", "4a", 0.3547, 0.2788, 0.7275], ["C", "4a", 0.4207, 0.4614, 0.8956], ["C", "4a", 0.4243, 0.0333, 0.33], ["C", "4a", 0.4271, 0.3124, 0.8508], ["C", "4a", 0.4336, 0.1401, 0.2404], ["H", "4a", 0.0168, 0.3505, 0.711], ["H", "4a", 0.1206, 0.4393, 0.0405], ["H", "4a", 0.1518, 0.0644, 0.6357], ["H", "4a", 0.1384, 0.3659, 0.8992], ["H", "4a", 0.1354, 0.0909, 0.3385], ["H", "4a", 0.1508, 0.2856, 0.1843], ["H", "4a", 0.2095, 0.4585, 0.4567], ["H", "4a", 0.1971, 0.3188, 0.6248], ["H", "4a", 0.3105, 0.0618, 0.9387], ["H", "4a", 0.3443, 0.3153, 0.1192], ["H", "4a", 0.3559, 0.4585, 0.3445], ["H", "4a", 0.4964, 0.3731, 0.535], ["O", "4a", 0.2478, 0.3461, 0.7079], ["O", "4a", 0.3913, 0.2046, 0.6522], ["N", "4a", 0.0251, 0.4431, 0.3857], ["N", "4a", 0.0893, 0.2425, 0.519]], "relaxed_in": "r²SCAN+rVV10", "starting_structure": "a measured one from the Crystallography Open Database"}, "values": {"band_gap_eV": 3.73, "gap_type": "direct", "valence_top_at": "zone-boundary point k = (0.5, 0.5, −0.5)", "conduction_bottom_at": "zone-boundary point k = (0.5, 0.5, −0.5)", "least_direct_gap_eV": 3.73, "band_gap_with_spin_orbit_eV": 3.73}, "ground_state": {"method": "r²SCAN+rVV10", "program": "dft", "energy_above_hull_meV_per_atom": 201, "band_gap_eV": 2.95, "magnetic_order": "none"}, "notes_on_the_results": {"notes": ["The valence bands are as high at a point near k = (0, 0.32, 0), to within 0.01 eV.", "Spin–orbit coupling doesn't change the gap in r²SCAN on this structure, and so is taken not to change HSE06's."]}, "run_times": {"this_property": ["HSE06 single point with band energies (58 atoms, 18 k-points, bands at 6 k-points): 82 s on 16 vCPUs (Intel Xeon).", "r²SCAN single point, 2 runs (58 atoms): 15 s (18 k-points) and 27 s (96 k-points) on 16 vCPUs (Intel Xeon).", "r²SCAN single point with band energies, 2 runs (58 atoms, 18 k-points): 53 s (bands at 56 k-points) and 60 s (bands at 23 k-points) on 16 vCPUs (Intel Xeon).", "r²SCAN+SOC single point with band energies (58 atoms, 18 k-points, with a search for the band edges over many further k-points): 2.6 min on 16 vCPUs (Intel Xeon).", "Together these used 1.7 vCPU-hours.", "Of these, the runs added for a study of the band edges with spin–orbit coupling (methods run: r²SCAN, r²SCAN+SOC) used 83 vCPU-minutes.", "A calculation may also rest on runs that weren't added for it."]}}